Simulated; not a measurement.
{"formula": "HgSnS", "space_group": "P3m1", "property": "band gap", "method": {"name": "HSE06, without phonons or spin–orbit coupling, but for the values that name the coupling", "program": "dft"}, "notes": ["HSE06's band edges were sought on its k-mesh, at points where the ground state's bands lie at or near their edges, and where its own levels pointed to a narrower gap. So a place that symmetry doesn't fix is usually taken from those bands, and is only rough.", "The change that spin–orbit coupling makes to the gap is from HSE06 made self-consistent with it.", "In our tests on 16 gaps under 4 eV, HSE06 with the coupling was 0.2 eV narrower than measured on average, and it can be 1 eV narrower in an ionic crystal.", "Coordinates of k are in the reciprocal axes of the conventional cell."], "values": {"band_gap_eV": 0.68, "gap_type": "indirect", "valence_top_at": "Γ", "conduction_bottom_at": "M", "least_direct_gap_eV": 1.57, "least_direct_gap_at": "near k = (0, 0.39, 0.33)", "band_gap_with_spin_orbit_eV": 0.62, "least_direct_gap_with_spin_orbit_eV": 1.43}, "structure": {"cell": {"a": 3.705, "c": 7.263}, "sites": [["Hg", "1a", 0, 0, 0], ["Sn", "1b", "1/3", "2/3", 0.4065], ["S", "1c", "2/3", "1/3", 0.6091]], "relaxed_in": "r²SCAN+rVV10", "starting_structure": "a calculated one from the Alexandria database"}, "ground_state": {"method": "r²SCAN+rVV10", "program": "dft", "energy_above_hull_meV_per_atom": 133, "band_gap_eV": 0.45, "band_gap_with_spin_orbit_eV": 0.39, "magnetic_order": "none"}, "notes_on_the_results": {"notes": ["The remaining notes are on the crystal's structure and ground state.", "Another structure of this formula, one from Alexandria in space group P2_1/m, lies 41 meV per atom below the crystal."], "on_the_method": {"known_error": "In our tests on 27 semiconductors to which it gave under 1 eV, HSE06 missed the measured gap by 0.2 eV on average."}}, "run_times": {"this_property": ["HSE06 single point with band energies, 2 runs (3 atoms, bands at 2 k-points): 9 s (75 k-points) and 13 s (243 k-points) on 16 vCPUs (AMD EPYC).", "HSE06+SOC single point with band energies (3 atoms, 75 k-points, bands at 2 k-points): 48 s on 16 vCPUs (AMD EPYC).", "Together these used 19 vCPU-minutes."]}}